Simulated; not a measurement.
{"material": "amorphous SiO₂/largely crystalline HfO₂ with an oxide layer of 50% Ba and 50% Y", "family": "dipole layers between amorphous silica and largely crystalline hafnia", "design": {"dopant": "Y", "codopant": "Ba", "share": 50}, "added_cations_1e14_per_cm2": {"Ba": 3.63, "Y": 3.63}, "method": "Learned potentials made this structure. NEP89 quenched the two films, and PET-MAD relaxed them, and then, with every mass set to 25 u, melted the middle of the stack at 5000 K, held it at 3200 K for 4.5 ps, cooled it to 1400 K in 9 ps and then to 100 K, and relaxed it. r²SCAN at 500 eV (PAW, Γ point, dipole correction) then relaxed it for up to 12 steps, towards 0.12 eV/Å. Atoms tagged 0 stayed where the potentials put them, and those tagged 2 moved as one body. The undoped stacks' and crystalline oxides' values were calculated beforehand in the DFT code, with the same PAW files. A threshold shift is the vacuum step of a blank, which is the same stack with a layer of HfO₂, less this stack's.", "check_against_measurements": "This method missed its check: for six elements, differences between mean shifts were 0.32 V off, where 0.25 was allowed and predicting no change gives 0.44. That supports a large change's direction, and not its size. The other quantities are unchecked. No measured shift was compared for Ba. Measured with Y alone, in other stacks: −0.14 V for 0.1 nm of its oxide, and −0.22 V for 0.7 nm (Zheng et al., IEEE Transactions on Electron Devices, 2022).", "limits": "There is no silicon channel, gate metal or fixed charge, and the layer was put at the interface by hand. The potentials have no explicit long-range electrostatics. PET-MAD's energies favour large dipoles more than r²SCAN's do, so it probably exaggerates differences between layers. The slab's free faces can set its gap. The melt's height is fixed by an assumed volume for each oxide, which the added thickness mostly repeats.", "note": "This is one small glass. Its step scatters from glass to glass by 0.6 to 1.2 V, depending on the layer, so only the mean of many is a prediction. A state's shares are as the DFT code divides it among the atoms, and another division would give other shares.", "zero_of_the_shifts": "The blank only adds HfO₂ to HfO₂, which should shift nothing, yet its vacuum step lies 0.26 ± 0.05 V from that of the stack with no layer, for an unknown cause. So the zero of these shifts is unsure by about that much, and those from the blank were mostly more negative than the measured ones.", "threshold_shift_of_all_cells_V": {"mean": -1.091, "standard_error": 0.063, "cells": 128, "mean_from_the_stack_with_no_layer": -0.827}, "r2SCAN": {"vacuum_step_hafnia_less_silica_eV": 1.549, "slab_gap_eV": 2.893, "highest_filled_state_shares": {"O": 0.94, "Si": 0.0, "Hf": 0.05, "Ba": 0.01, "Y": 0.0}, "lowest_empty_state_shares": {"O": 0.69, "Si": 0.29, "Hf": 0.0, "Ba": 0.01, "Y": 0.0}, "threshold_shift_V": -2.003, "largest_force_left_eV_per_angstrom": 1.065, "dopants": {"Ba": {"effective_coordination_number": 5.85, "oxygen_bond_angstrom": 2.694, "share_of_its_oxygens_on_Si": 0.46, "share_of_its_oxygens_on_Hf": 0.64}, "Y": {"effective_coordination_number": 5.37, "oxygen_bond_angstrom": 2.272, "share_of_its_oxygens_on_Si": 0.45, "share_of_its_oxygens_on_Hf": 0.64}}, "Si_O_Si_bridges": 42, "oxygens_on_one_Si": 12, "O_O_bonds": 0}, "structure_from_the_learned_potentials": {"cell_angstrom": [10.5, 10.5, 30.0], "elements": "O O Si Si Si O O O Si O O Si O O Si O Si O Si Si O O O O O Si O Si O O O O Si O Si Si O O Si O O O O Si O O O O O O Si O O Si O O O O O O Si O Si O Si Si O O O Si Si O O O O O O O Hf O O Hf O Hf O Hf Hf O Hf O Hf Hf O O Hf O O O Hf O O O O O O Hf O O Hf O O Hf O O Hf O Hf O Hf O Hf Hf Hf O Hf O Hf O O O Hf O O O O O O O O O Hf O O Hf Ba O O O O Ba O Y O O O Ba Y O Ba Y Y O", "tags": "111000111001100110111010000111100000001000100111101011110011111010111000221111211121221112211211222122211221112111112111122122111212121122111112111111111111111111", "positions_angstrom": [[6.393, 7.748, 14.82], [0.366, 0.278, 12.959], [1.595, 6.554, 11.495], [5.177, 0.056, 7.083], [10.236, 8.836, 7.468], [8.065, 0.122, 8.782], [2.27, 5.303, 12.261], [9.789, 1.076, 10.548], [7.107, 1.678, 13.7], [1.141, 4.42, 7.862], [4.697, 5.555, 5.902], [2.461, 4.184, 13.477], [7.601, 2.253, 15.137], [2.021, 5.082, 5.497], [1.091, 3.98, 6.296], [3.282, 9.817, 13.124], [7.92, 7.782, 15.315], [6.965, 6.523, 7.045], [9.191, 10.192, 9.856], [4.855, 4.822, 9.723], [1.206, 6.14, 9.903], [5.476, 10.496, 8.646], [8.096, 6.597, 9.489], [4.266, 1.364, 6.684], [8.49, 2.088, 7.053], [3.159, 6.142, 6.028], [2.283, 10.496, 5.712], [5.272, 0.428, 10.17], [1.692, 2.198, 10.719], [3.998, 1.407, 10.141], [7.535, 4.115, 10.656], [9.384, 10.019, 6.673], [2.674, 8.983, 6.226], [4.204, 9.258, 6.803], [2.622, 1.268, 6.696], [8.585, 3.684, 6.709], [8.774, 4.814, 7.89], [2.877, 6.382, 7.615], [2.441, 1.104, 9.85], [6.706, 0.15, 6.476], [2.934, 7.616, 5.344], [1.292, 8.655, 7.057], [2.243, 10.187, 10.689], [8.154, 0.487, 7.204], [1.854, 2.555, 6.117], [8.828, 9.599, 11.355], [3.268, 4.812, 9.534], [5.955, 10.343, 16.548], [5.06, 3.587, 10.707], [9.471, 7.399, 7.276], [6.428, 2.974, 11.243], [7.084, 4.106, 6.118], [7.959, 6.369, 12.006], [9.543, 0.417, 12.098], [6.485, 1.406, 10.717], [5.694, 6.036, 10.459], [10.009, 3.853, 5.863], [5.543, 4.683, 8.266], [8.392, 9.254, 15.826], [2.674, 7.766, 11.482], [7.299, 5.805, 10.677], [8.176, 6.552, 16.357], [3.287, 9.275, 11.6], [2.164, 1.002, 8.256], [9.263, 6.308, 13.019], [2.068, 5.464, 8.678], [1.088, 3.222, 13.324], [4.804, 9.58, 10.995], [8.584, 1.421, 12.923], [8.352, 6.4, 7.908], [6.032, 5.204, 6.792], [10.206, 9.215, 9.049], [9.273, 3.45, 23.011], [1.767, 10.311, 22.393], [2.043, 2.792, 18.43], [1.653, 1.99, 15.902], [7.076, 2.242, 17.844], [4.291, 2.851, 17.134], [3.209, 8.711, 22.841], [9.397, 4.796, 13.5], [7.498, 4.357, 20.912], [0.627, 1.291, 17.699], [9.851, 8.795, 24.656], [5.789, 3.828, 21.942], [1.797, 1.716, 24.318], [2.978, 1.675, 22.655], [7.778, 0.606, 16.72], [0.78, 5.464, 18.799], [4.089, 1.99, 19.052], [4.027, 3.493, 22.807], [8.584, 1.532, 22.807], [9.345, 10.132, 20.241], [0.59, 7.085, 16.522], [6.708, 4.867, 23.552], [5.839, 10.393, 21.85], [3.596, 3.088, 13.205], [9.664, 7.145, 22.77], [7.11, 7.858, 24.582], [5.835, 6.731, 23.631], [2.476, 7.605, 19.123], [9.778, 10.286, 22.516], [1.402, 3.667, 22.518], [1.878, 8.763, 24.471], [6.564, 2.092, 22.404], [0.33, 8.703, 20.408], [0.524, 7.037, 24.231], [1.621, 6.926, 22.533], [2.861, 2.059, 20.724], [7.679, 6.214, 19.939], [9.878, 5.238, 21.081], [1.79, 5.142, 24.541], [1.996, 9.734, 19.661], [8.537, 10.486, 18.478], [8.751, 1.59, 20.814], [8.107, 2.927, 19.324], [8.077, 4.822, 18.444], [8.617, 5.354, 22.772], [7.641, 9.299, 20.995], [2.548, 3.615, 16.639], [4.936, 3.846, 19.914], [0.61, 6.688, 20.394], [2.921, 5.287, 22.832], [0.409, 3.499, 24.212], [0.101, 4.28, 16.403], [8.28, 8.654, 23.178], [9.793, 1.534, 24.499], [2.424, 7.1, 17.216], [3.389, 0.236, 18.556], [0.627, 0.783, 19.804], [7.277, 10.448, 23.175], [4.12, 5.654, 19.717], [9.814, 5.325, 24.552], [3.494, 8.326, 16.191], [5.294, 8.502, 22.394], [7.367, 6.847, 22.008], [3.466, 9.105, 20.871], [3.839, 6.878, 23.893], [4.205, 0.135, 23.079], [5.86, 6.613, 19.227], [5.491, 0.92, 20.137], [9.804, 5.797, 17.423], [4.774, 5.754, 21.773], [1.089, 9.855, 17.69], [0.585, 10.384, 24.105], [5.452, 9.154, 18.67], [2.643, 4.829, 14.949], [6.572, 2.974, 12.834], [3.49, 5.426, 17.709], [9.918, 2.782, 18.701], [0.48, 9.31, 15.215], [9.258, 7.091, 19.177], [2.333, 1.424, 12.776], [9.038, 7.492, 14.09], [9.741, 1.163, 16.221], [2.384, 5.294, 20.751], [10.257, 3.75, 10.998], [10.002, 2.974, 14.88], [6.138, 0.443, 13.713], [6.256, 4.391, 16.414], [5.028, 9.393, 14.873], [0.972, 3.434, 20.247], [0.13, 6.787, 12.158]]}, "structure_after_r2SCAN": {"cell_angstrom": [10.5, 10.5, 30.0], "elements": "O O Si Si Si O O O Si O O Si O O Si O Si O Si Si O O O O O Si O Si O O O O Si O Si Si O O Si O O O O Si O O O O O O Si O O Si O O O O O O Si O Si O Si Si O O O Si Si O O O O O O O Hf O O Hf O Hf O Hf Hf O Hf O Hf Hf O O Hf O O O Hf O O O O O O Hf O O Hf O O Hf O O Hf O Hf O Hf O Hf Hf Hf O Hf O Hf O O O Hf O O O O O O O O O Hf O O Hf Ba O O O O Ba O Y O O O Ba Y O Ba Y Y O", "tags": "111000111001100110111010000111100000001000100111101011110011111010111000221111211121221112211211222122211221112111112111122122111212121122111112111111111111111111", "positions_angstrom": [[6.398, 7.799, 14.52], [0.299, 0.708, 12.952], [1.565, 6.679, 11.467], [5.177, 0.056, 7.083], [10.236, 8.836, 7.468], [8.065, 0.122, 8.782], [2.391, 5.614, 12.366], [9.787, 1.154, 10.449], [6.936, 1.674, 13.571], [1.141, 4.42, 7.862], [4.697, 5.555, 5.902], [2.284, 4.565, 13.627], [7.507, 2.149, 14.998], [2.021, 5.082, 5.497], [1.091, 3.98, 6.296], [3.098, 10.0, 13.081], [7.872, 7.856, 15.144], [6.965, 6.523, 7.045], [9.223, 10.223, 9.839], [4.825, 4.864, 9.71], [1.233, 6.183, 9.882], [5.476, 10.496, 8.646], [8.078, 6.642, 9.462], [4.266, 1.364, 6.684], [8.49, 2.088, 7.053], [3.159, 6.142, 6.028], [2.283, 10.496, 5.712], [5.214, 0.526, 10.141], [1.72, 2.369, 10.752], [3.982, 1.533, 10.014], [7.447, 4.223, 10.617], [9.384, 10.019, 6.673], [2.674, 8.983, 6.226], [4.204, 9.258, 6.803], [2.622, 1.268, 6.696], [8.585, 3.684, 6.709], [8.774, 4.814, 7.89], [2.877, 6.382, 7.615], [2.401, 1.25, 9.875], [6.706, 0.15, 6.476], [2.934, 7.616, 5.344], [1.292, 8.655, 7.057], [2.154, 10.294, 10.568], [8.154, 0.487, 7.204], [1.854, 2.555, 6.117], [8.935, 9.669, 11.363], [3.248, 4.791, 9.506], [6.04, 10.226, 16.355], [4.976, 3.7, 10.789], [9.471, 7.399, 7.276], [6.374, 3.072, 11.219], [7.084, 4.106, 6.118], [7.83, 6.56, 11.934], [9.521, 0.583, 12.029], [6.44, 1.533, 10.619], [5.619, 6.146, 10.362], [10.009, 3.853, 5.863], [5.543, 4.683, 8.266], [8.434, 9.35, 15.439], [2.54, 7.958, 11.416], [7.211, 5.902, 10.638], [7.985, 6.817, 16.398], [3.146, 9.47, 11.56], [2.164, 1.002, 8.256], [9.161, 6.273, 12.861], [2.068, 5.464, 8.678], [1.053, 3.576, 13.172], [4.691, 9.725, 10.999], [8.39, 1.484, 12.727], [8.352, 6.4, 7.908], [6.032, 5.204, 6.792], [10.206, 9.215, 9.049], [9.345, 3.363, 22.7], [1.839, 10.224, 22.081], [2.178, 2.65, 17.912], [1.736, 1.98, 15.324], [7.209, 2.163, 17.736], [4.597, 2.557, 16.777], [3.281, 8.624, 22.53], [9.187, 4.7, 13.082], [7.586, 4.33, 20.684], [0.638, 1.216, 17.418], [9.923, 8.708, 24.345], [5.844, 3.757, 21.633], [1.869, 1.629, 24.006], [3.05, 1.587, 22.343], [7.855, 0.569, 16.53], [0.793, 5.372, 18.416], [4.268, 1.836, 18.786], [4.098, 3.406, 22.496], [8.656, 1.445, 22.495], [9.518, 10.029, 19.983], [0.556, 7.063, 16.242], [6.78, 4.78, 23.24], [5.927, 10.309, 21.583], [3.517, 3.5, 13.883], [9.736, 7.058, 22.459], [7.182, 7.77, 24.271], [5.907, 6.644, 23.32], [2.675, 7.398, 18.544], [9.85, 10.199, 22.205], [1.474, 3.58, 22.206], [1.95, 8.675, 24.16], [6.647, 2.005, 22.032], [0.487, 8.578, 20.045], [0.596, 6.95, 23.92], [1.693, 6.839, 22.221], [2.977, 2.022, 20.377], [7.684, 6.19, 19.709], [10.002, 5.11, 20.787], [1.862, 5.055, 24.229], [2.135, 9.463, 19.127], [8.788, 10.4, 18.17], [8.935, 1.51, 20.523], [8.278, 2.925, 19.136], [8.116, 4.796, 18.262], [8.689, 5.267, 22.461], [7.736, 9.23, 20.654], [2.973, 3.379, 16.244], [5.018, 3.764, 19.586], [0.683, 6.556, 20.094], [2.993, 5.2, 22.521], [0.481, 3.412, 23.9], [-0.83, 4.298, 15.999], [8.352, 8.567, 22.866], [9.865, 1.447, 24.188], [2.452, 6.72, 16.631], [3.581, 0.082, 18.258], [0.794, 0.597, 19.408], [7.349, 10.36, 22.864], [4.165, 5.591, 19.36], [9.886, 5.238, 24.241], [3.389, 8.08, 15.645], [5.366, 8.415, 22.083], [7.427, 6.799, 21.726], [3.429, 8.819, 20.528], [3.911, 6.791, 23.581], [4.277, 0.048, 22.768], [5.9, 6.53, 18.926], [5.597, 0.796, 19.854], [9.714, 5.883, 17.191], [4.837, 5.664, 21.441], [1.248, 9.85, 17.206], [0.657, 10.297, 23.794], [5.632, 9.025, 18.497], [2.185, 5.222, 15.12], [6.437, 3.043, 12.811], [3.678, 5.124, 17.356], [10.064, 2.737, 18.448], [0.549, 9.217, 14.898], [9.284, 7.058, 19.01], [2.348, 1.689, 13.266], [9.047, 7.32, 14.059], [9.781, 1.147, 15.926], [2.446, 5.22, 20.403], [10.244, 3.814, 10.799], [9.807, 2.894, 14.531], [5.891, 0.508, 13.475], [6.523, 4.379, 16.274], [4.984, 9.362, 14.714], [1.148, 3.375, 19.896], [0.061, 6.779, 12.049]]}, "run_times": ["melt and quench of 2 cells with the learned potential PET-MAD, 64 runs (162 atoms): 2,029 to 4,530 s each on 4 vCPUs (AMD EPYC, Intel Xeon).", "r²SCAN relaxation, 128 runs (162 atoms): 105 to 1,453 s each on 16 vCPUs (AMD EPYC, Intel Xeon).", "HSE06 single point, 4 runs (162 atoms): 361 to 460 s each on 16 vCPUs (AMD EPYC)."]}